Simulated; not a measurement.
{"formula": "Y2S3", "space_group": "P2_1/m", "property": "relaxed structure and formation energy", "method": {"name": "r²SCAN", "program": "dft", "known_error": "On compounds other than oxides and halides in our tests, it missed measured formation enthalpies by 0.06 eV per atom and volumes by 1.6% on average. Its competing phases and elements may have used any of our builds. Put on one zero, their energies agreed within 0.13 meV per atom in nine of ten, but about one magnetic run in fifty ended in another state."}, "notes": ["A learned potential took the relaxation's first steps, and DFT finished it. No distortion of lower symmetry was looked for, except any that an order of spins or orbitals brings, so the crystal may be unstable against one.", "The hull is built from a list of measured and predicted phases of these elements, in the same method. Most of those were relaxed by a learned potential and then loosely by DFT, which in a few left the potential's cell as it was.", "In our tests the cohesive energies of 22 transition metals missed by 0.4 eV per atom on average, and a compound carries its elements' errors in proportion.", "A label such as Y1 counts that element's sites, in the structure's order.", "The formation energy is relative to hcp Y (ferromagnetic in r²SCAN, unlike the real metal; the moments lower that metal by about 40 meV per Y atom) and orthorhombic S₈.", "A real form can lie above another if it is made at high pressure or temperature. DFT can also misrank two forms, as r²SCAN puts rutile above anatase, and hcp Co above bcc.", "The gap in r²SCAN is typically 20 to 30% too narrow, by our tests."], "structure": {"cell": {"a": 10.201, "b": 4.033, "c": 17.646, "beta": 98.63}, "sites": [["Y", "2e", 0.013, 0.25, 0.101], ["Y", "2e", 0.3112, 0.25, 0.4798], ["Y", "2e", 0.3126, 0.25, 0.7796], ["Y", "2e", 0.3757, 0.25, 0.0699], ["Y", "2e", 0.6702, 0.25, 0.7185], ["Y", "2e", 0.9513, 0.25, 0.3852], ["S", "2e", 0.1323, 0.25, 0.9687], ["S", "2e", 0.1816, 0.25, 0.3184], ["S", "2e", 0.2306, 0.25, 0.6273], ["S", "2e", 0.4484, 0.25, 0.9248], ["S", "2e", 0.4928, 0.25, 0.2319], ["S", "2e", 0.5491, 0.25, 0.5757], ["S", "2e", 0.7897, 0.25, 0.8687], ["S", "2e", 0.8619, 0.25, 0.2177], ["S", "2e", 0.8844, 0.25, 0.5327]], "relaxed_in": "r²SCAN", "before_relaxation": {"source": "a measured one from the Crystallography Open Database", "space_group": "P2_1/m", "cell": {"a": 10.174, "b": 4.011, "c": 17.523, "beta": 98.6}, "sites": [["Y", "2e", 0.0132, 0.25, 0.102], ["Y", "2e", 0.3111, 0.25, 0.4797], ["Y", "2e", 0.3131, 0.25, 0.7798], ["Y", "2e", 0.375, 0.25, 0.0699], ["Y", "2e", 0.6711, 0.25, 0.719], ["Y", "2e", 0.9507, 0.25, 0.3847], ["S", "2e", 0.1337, 0.25, 0.9683], ["S", "2e", 0.1794, 0.25, 0.3155], ["S", "2e", 0.2326, 0.25, 0.6269], ["S", "2e", 0.4486, 0.25, 0.9243], ["S", "2e", 0.4923, 0.25, 0.232], ["S", "2e", 0.5495, 0.25, 0.5758], ["S", "2e", 0.7891, 0.25, 0.8698], ["S", "2e", 0.8629, 0.25, 0.2183], ["S", "2e", 0.8847, 0.25, 0.5333]]}}, "values": {"formation_energy_eV_per_atom": -2.399, "energy_above_hull_meV_per_atom": 9, "cohesive_energy_eV_per_atom": 5.82, "band_gap_eV": 1.87, "gap_is_direct": true, "least_direct_gap_eV": 1.87, "density_g_per_cm3": 3.8, "volume_Å3_per_atom": 23.92, "magnetic_order": "none", "dimensions_of_bonding": 3, "is_polar": false, "nearest_neighbours_Å": {"Y–S": 2.63}, "neighbours": {"Y1 and Y3": "6 S at 2.69 to 2.86 Å [YS₆ octahedron, angles 77 to 109°]", "Y2, Y4 and Y6": "7 S at 2.69 to 2.96 Å", "Y5": "6 S at 2.63 to 2.83 Å [YS₆ octahedron, angles 84 to 99°]", "S1, S2 and S3": "4 Y at 2.66 to 2.95 Å", "S4 and S6": "4 Y at 2.63 to 2.77 Å", "S5 and S7": "5 Y at 2.75 to 2.94 Å", "S8": "4 Y (2 at 2.69, 1 at 2.75 and 1 at 2.96 Å)", "S9": "5 Y (1 at 2.79, 2 at 2.82 and 2 at 2.87 Å)"}, "shortest_distances_of_other_pairs_Å": {"Y–Y": 3.8}, "lowest_mixture_of_other_formulas": [{"formula": "Y15S22", "space_group": "C2/m", "share_of_atoms": 0.925, "formation_energy_eV_per_atom": -2.394, "structure_is_by_analogy": true}, {"formula": "YS2", "space_group": "C2/m", "share_of_atoms": 0.075, "formation_energy_eV_per_atom": -2.004, "structure_is_from": "OQMD"}], "energy_above_that_mixture_meV_per_atom": -34}, "measured": ["Measured at 293 K: a = 10.174 Å, b = 4.011 Å, c = 17.523 Å and β = 98.60° (European Journal of Solid State and Inorganic Chemistry 29, 1015, 1992; COD 4030479). The relaxed volume is 1.5% larger. In the measured cell, the relaxed fractional coordinates put every atom within 0.06 Å of its measured place.", "Measured: band gap 2.58 eV (monoclinic).", "Measured: cohesive energy 5.91 eV per atom (heats of formation).", "Measured: density 3.87 g/cm³ (monoclinic, theoretical density).", "Measured: density 3.82 g/cm³.", "Measured: formation enthalpy -1180 kJ/mol (298 K).", "Measured: formation enthalpy -1180 kJ/mol, or -2.446 eV/atom (298 K).", "Measured: formation enthalpy -2.446 eV/atom (298 K).", "Measured: volume 23.57 Å³/atom (293 K, diffraction)."], "notes_on_the_results": {"notes": ["Through its 6 to 7 S, each Y shares a face with 0 to 1 Y, edges with 4 to 8 Y, and corners with 4 to 9 Y.", "The crystal lies 9 meV per atom above another structure of this formula, one built by analogy with a form of Tm₂S₃, in space group Ia-3. That structure has a formation energy of −2.408 eV per atom and 25.7 Å³ per atom, and is listed with 40 atoms in its primitive cell. On its own mesh of k-points, that structure's gap is 2.6 eV in r²SCAN.", "The relaxed crystal is itself among the listed phases, one from the Materials Project, and the Materials Project or the COD lists a sample in its space group.", "No moments survive from a start with parallel spins.", "The band gap is direct, at Γ."]}, "run_times": {"relaxation_and_ground_state": ["r²SCAN single point, 2 runs (30 atoms): 14 s (16 k-points, spin-polarised) and 15 s (60 k-points) on 16 vCPUs (AMD EPYC).", "r²SCAN relaxation (30 atoms, 16 k-points, 6 steps): 13 s on 16 vCPUs (AMD EPYC).", "r²SCAN single point with band energies, 2 runs (30 atoms, 16 k-points): 8 s (bands at 5 k-points) and 15 s (bands at 52 k-points) on 16 vCPUs (AMD EPYC).", "Together these used 17 vCPU-minutes."]}}